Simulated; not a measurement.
{"material": "amorphous SiO₂/largely crystalline HfO₂ with an oxide layer of 50% Na and 50% Tc, at 10.9×10¹⁴ cations/cm²", "family": "thinner and thicker dipole layers between amorphous silica and largely crystalline hafnia", "design": {"dopant": "Na", "codopant": "Tc", "share": 50, "cations": 12}, "added_cations_1e14_per_cm2": {"Na": 5.44, "Tc": 5.44}, "method": "Learned potentials made this structure. NEP89 quenched the two films, and PET-MAD relaxed them, and then, with every mass set to 25 u, melted the middle of the stack at 5000 K, held it at 3200 K for 4.5 ps, cooled it to 1400 K in 9 ps and then to 100 K, and relaxed it. r²SCAN at 500 eV (PAW, Γ point, dipole correction) then relaxed it for up to 12 steps, towards 0.12 eV/Å. Atoms tagged 0 stayed where the potentials put them, and those tagged 2 moved as one body. The undoped stacks' and crystalline oxides' values were calculated beforehand in the DFT code, with the same PAW files. A threshold shift is the vacuum step of a blank, which is the same stack with a layer of HfO₂, less this stack's. In trials with Tc alone, at eight cations a cell, no chain of bonds joined the silica to the hafnia in 8 of 11 cells. The shift of such a cell is that of two separate faces with the oxide between them, and not of a bonded gate stack. The blank's layer has as many cations as this one. What HSE06 adds to the blank is taken from a blank with eight. No cell was tested for whether bonds still join the silica to the hafnia.", "check_against_measurements": "At this dose the method failed its check. With La, Al and Y, mean shifts from the blank were 0.37 V off, where predicting no shift gives 0.29, though the three came out in the measured order. From the stack with no layer, which wasn't the check's zero, they were 0.20 V off. The measured values were interpolated or scaled from other doses, and the other elements and quantities are unchecked at this one. No measured shift was compared for Na. No measured shift was compared for Tc.", "limits": "There is no silicon channel, gate metal or fixed charge, and the layer was put at the interface by hand. The potentials have no explicit long-range electrostatics. PET-MAD's energies favour large dipoles more than r²SCAN's do, so it probably exaggerates differences between layers. The slab's free faces can set its gap. The melt's height is fixed by an assumed volume for each oxide, which the added thickness mostly repeats.", "note": "This is one small glass. Its step scatters from glass to glass by 0.6 to 1.2 V, depending on the layer, so only the mean of many is a prediction. A state's shares are as the DFT code divides it among the atoms, and another division would give other shares.", "zero_of_the_shifts": "The blank only adds HfO₂ to HfO₂, which should shift nothing, yet its vacuum step lies 0.41 ± 0.05 V from that of the stack with no layer, for an unknown cause. So the zero of these shifts is unsure by about that much, and those from the blank were mostly more negative than the measured ones.", "r2SCAN": {"vacuum_step_hafnia_less_silica_eV": -0.829, "slab_gap_eV": 0.441, "highest_filled_state_shares": {"O": 0.95, "Si": 0.0, "Hf": 0.05, "Tc": 0.0, "Na": 0.0}, "lowest_empty_state_shares": {"O": 0.46, "Si": 0.0, "Hf": 0.03, "Tc": 0.5, "Na": 0.01}, "threshold_shift_V": -1.148, "largest_force_left_eV_per_angstrom": 0.209, "dopants": {"Na": {"effective_coordination_number": 4.35, "oxygen_bond_angstrom": 2.336, "share_of_its_oxygens_on_Si": 0.17, "share_of_its_oxygens_on_Hf": 0.46}, "Tc": {"effective_coordination_number": 4.04, "oxygen_bond_angstrom": 1.732, "share_of_its_oxygens_on_Si": 0.0, "share_of_its_oxygens_on_Hf": 0.52}}, "Si_O_Si_bridges": 47, "oxygens_on_one_Si": 2, "O_O_bonds": 0}, "structure_from_the_learned_potentials": {"cell_angstrom": [10.5, 10.5, 32.0], "elements": "O O Si O Si O O O O O Si Si O O O O O O O Si O O Si O O O O O Si O O O O Si O Si O Si O O Si O O O Si O O O Si O Si Si Si Si Si O O O O O O O O O Si Si Si Si O Si O Si Hf O O O Hf Hf O O O O O O Hf Hf O O O O O O O O O O O O O O O Hf Hf O O Hf Hf O O Hf Hf O O O Hf O O Hf Hf Hf O Hf O O O O O Hf O O Hf Hf O Hf O O O O Hf Hf O O Hf Hf O O O O O O Tc O O Na O Na O O Na O Na Tc O O O Na Tc Tc O Na Tc O O O Tc O O O O O", "tags": "000100110111100000111011001101010000010101100100101111111100111110000000112212212121222121111221222222112111122221221122112121122211211112121112111111111111111111111111111111111111", "positions_angstrom": [[3.497, 2.172, 6.184], [4.709, 10.22, 8.511], [0.591, 2.062, 8.546], [7.483, 2.588, 9.234], [2.102, 1.363, 6.194], [1.678, 7.81, 5.086], [0.654, 2.102, 10.156], [3.347, 3.32, 10.85], [9.574, 1.588, 8.202], [8.621, 0.415, 10.368], [7.001, 4.058, 9.66], [9.584, 5.182, 11.238], [5.816, 4.089, 10.728], [1.025, 2.388, 5.528], [9.637, 4.157, 6.277], [4.038, 8.484, 5.738], [7.383, 0.137, 8.153], [5.687, 0.768, 6.344], [4.762, 7.936, 10.791], [4.315, 4.582, 11.166], [10.399, 5.972, 10.072], [10.448, 8.305, 8.819], [4.598, 0.996, 9.478], [8.249, 4.668, 10.498], [1.365, 6.654, 7.466], [8.922, 6.267, 7.897], [8.346, 7.64, 10.168], [2.34, 7.837, 9.739], [2.509, 8.99, 5.844], [8.823, 9.206, 12.304], [2.26, 10.498, 5.318], [3.273, 0.881, 10.415], [4.19, 7.248, 8.114], [8.236, 1.189, 9.021], [9.948, 6.637, 5.551], [6.011, 10.142, 7.485], [7.526, 5.428, 5.857], [3.836, 7.19, 9.696], [5.747, 3.474, 6.258], [5.385, 9.717, 12.563], [4.978, 2.168, 6.798], [9.184, 6.391, 12.306], [10.389, 3.927, 11.911], [4.911, 2.234, 8.441], [9.001, 5.64, 6.405], [6.82, 7.472, 12.354], [5.216, 6.1, 6.218], [1.629, 1.094, 7.742], [0.391, 2.361, 11.734], [0.963, 3.523, 7.905], [5.292, 8.107, 12.337], [9.503, 7.039, 9.19], [5.76, 0.712, 12.147], [3.217, 1.958, 11.667], [8.318, 7.719, 11.801], [3.792, 5.64, 10.053], [4.233, 5.01, 12.661], [1.809, 2.011, 12.469], [6.573, 4.87, 8.311], [2.074, 9.091, 7.396], [1.791, 8.257, 14.996], [5.821, 0.935, 10.542], [9.858, 1.306, 12.414], [4.494, 1.632, 12.662], [8.65, 0.313, 11.968], [6.244, 4.941, 6.704], [4.938, 7.596, 6.746], [1.471, 7.997, 8.392], [6.199, 8.6, 7.018], [1.042, 6.544, 5.867], [1.518, 5.007, 5.584], [0.704, 3.779, 6.303], [0.98, 1.328, 21.814], [9.616, 2.236, 22.249], [6.373, 6.643, 25.099], [9.873, 4.12, 24.909], [6.24, 4.059, 22.822], [8.123, 5.528, 25.391], [8.119, 9.407, 26.845], [0.686, 8.023, 22.824], [6.373, 4.118, 24.907], [1.495, 3.235, 22.001], [2.872, 6.642, 25.101], [7.901, 0.193, 23.248], [4.622, 5.528, 25.391], [1.121, 0.28, 25.377], [8.126, 6.968, 26.911], [2.447, 2.34, 18.547], [9.872, 1.399, 25.091], [6.696, 2.466, 21.667], [8.094, 4.908, 23.215], [6.324, 2.293, 17.487], [4.367, 2.93, 22.717], [4.62, 9.408, 26.849], [4.623, 6.967, 26.914], [3.85, 2.223, 16.059], [6.37, 9.371, 24.896], [4.621, 4.154, 26.86], [9.873, 6.645, 25.089], [4.62, 1.712, 26.906], [9.873, 9.374, 24.894], [6.373, 8.117, 26.482], [2.223, 6.888, 19.574], [0.491, 1.042, 19.836], [2.872, 9.368, 24.895], [8.161, 1.054, 21.42], [9.952, 4.192, 22.682], [9.742, 10.021, 21.423], [4.394, 4.285, 17.878], [1.121, 5.528, 25.39], [9.873, 8.116, 26.476], [1.123, 4.154, 26.862], [1.122, 1.711, 26.908], [4.774, 0.098, 23.191], [2.872, 8.117, 26.482], [2.872, 1.395, 25.09], [1.253, 0.215, 23.289], [6.334, 9.355, 22.825], [9.872, 2.861, 26.489], [6.372, 2.861, 26.487], [9.36, 3.827, 16.929], [6.641, 3.123, 19.404], [8.121, 4.154, 26.864], [4.736, 5.414, 23.095], [2.871, 4.118, 24.906], [1.052, 5.34, 23.276], [3.693, 4.427, 20.663], [4.621, 0.279, 25.375], [1.118, 6.967, 26.911], [6.372, 1.395, 25.093], [2.099, 0.267, 19.103], [2.852, 4.571, 22.673], [8.122, 1.712, 26.91], [4.74, 1.342, 21.571], [6.381, 4.902, 20.911], [9.853, 8.708, 16.144], [2.881, 0.779, 20.953], [1.121, 9.407, 26.848], [8.15, 5.96, 19.918], [8.122, 0.282, 25.376], [2.004, 8.856, 19.623], [3.677, 8.251, 17.102], [5.071, 6.653, 21.063], [2.872, 2.861, 26.485], [8.303, 7.978, 22.786], [1.858, 4.879, 18.925], [6.096, 3.281, 14.866], [4.19, 0.044, 18.325], [4.126, 6.706, 19.072], [10.188, 5.963, 15.54], [3.304, 3.769, 19.064], [4.623, 8.718, 20.199], [2.781, 6.477, 21.432], [5.718, 6.092, 17.302], [6.386, 0.01, 21.116], [4.158, 9.359, 14.854], [7.29, 4.802, 18.521], [6.874, 7.341, 20.443], [2.715, 6.318, 13.554], [8.182, 1.966, 19.6], [2.926, 8.875, 22.762], [0.986, 8.556, 16.472], [5.118, 7.855, 22.584], [7.487, 5.686, 15.805], [7.294, 0.946, 12.634], [6.068, 5.477, 13.755], [4.642, 8.853, 18.438], [5.524, 2.077, 15.925], [1.18, 7.268, 17.622], [10.171, 3.049, 19.032], [9.778, 8.36, 21.994], [5.828, 0.51, 15.307], [6.221, 8.571, 17.898], [9.447, 4.744, 20.83], [8.992, 5.461, 16.621], [1.48, 10.106, 17.156], [9.158, 6.459, 18.079], [9.884, 7.379, 20.544], [4.784, 2.397, 19.739], [4.503, 7.572, 13.584]]}, "structure_after_r2SCAN": {"cell_angstrom": [10.5, 10.5, 32.0], "elements": "O O Si O Si O O O O O Si Si O O O O O O O Si O O Si O O O O O Si O O O O Si O Si O Si O O Si O O O Si O O O Si O Si Si Si Si Si O O O O O O O O O Si Si Si Si O Si O Si Hf O O O Hf Hf O O O O O O Hf Hf O O O O O O O O O O O O O O O Hf Hf O O Hf Hf O O Hf Hf O O O Hf O O Hf Hf Hf O Hf O O O O O Hf O O Hf Hf O Hf O O O O Hf Hf O O Hf Hf O O O O O O Tc O O Na O Na O O Na O Na Tc O O O Na Tc Tc O Na Tc O O O Tc O O O O O", "tags": "000100110111100000111011001101010000010101100100101111111100111110000000112212212121222121111221222222112111122221221122112121122211211112121112111111111111111111111111111111111111", "positions_angstrom": [[3.497, 2.172, 6.184], [4.709, 10.22, 8.511], [0.591, 2.062, 8.546], [7.489, 2.588, 9.24], [2.102, 1.363, 6.194], [1.678, 7.81, 5.086], [0.651, 2.108, 10.159], [3.287, 3.396, 10.905], [9.574, 1.588, 8.202], [8.62, 0.418, 10.371], [6.987, 4.05, 9.656], [9.554, 5.186, 11.238], [5.786, 4.038, 10.707], [1.025, 2.388, 5.528], [9.637, 4.157, 6.277], [4.038, 8.484, 5.738], [7.383, 0.137, 8.153], [5.687, 0.768, 6.344], [4.739, 7.993, 10.793], [4.326, 4.612, 11.17], [10.378, 5.973, 10.079], [10.448, 8.305, 8.819], [4.602, 1.001, 9.469], [8.212, 4.683, 10.511], [1.365, 6.654, 7.466], [8.922, 6.267, 7.897], [8.335, 7.651, 10.158], [2.338, 7.843, 9.74], [2.509, 8.99, 5.844], [8.831, 9.215, 12.303], [2.26, 10.498, 5.318], [3.277, 0.939, 10.406], [4.19, 7.248, 8.114], [8.236, 1.189, 9.021], [9.948, 6.637, 5.551], [6.011, 10.142, 7.485], [7.526, 5.428, 5.857], [3.838, 7.216, 9.695], [5.747, 3.474, 6.258], [5.359, 9.772, 12.574], [4.978, 2.168, 6.798], [9.145, 6.399, 12.303], [10.363, 3.929, 11.911], [4.911, 2.234, 8.441], [9.001, 5.64, 6.405], [6.798, 7.53, 12.328], [5.216, 6.1, 6.218], [1.629, 1.094, 7.742], [0.384, 2.367, 11.733], [0.963, 3.523, 7.905], [5.269, 8.161, 12.335], [9.497, 7.044, 9.186], [5.767, 0.749, 12.127], [3.206, 2.002, 11.662], [8.306, 7.74, 11.787], [3.823, 5.671, 10.057], [4.299, 5.083, 12.655], [1.801, 2.01, 12.471], [6.573, 4.87, 8.311], [2.074, 9.091, 7.396], [1.659, 8.754, 14.635], [5.829, 0.929, 10.526], [9.862, 1.305, 12.421], [4.503, 1.678, 12.636], [8.654, 0.319, 11.967], [6.244, 4.941, 6.704], [4.938, 7.596, 6.746], [1.471, 7.997, 8.392], [6.199, 8.6, 7.018], [1.042, 6.544, 5.867], [1.518, 5.007, 5.584], [0.704, 3.779, 6.303], [0.545, 1.938, 21.408], [9.203, 2.877, 21.838], [5.968, 7.281, 24.707], [9.468, 4.758, 24.517], [5.833, 4.662, 22.464], [7.718, 6.166, 24.999], [7.713, 10.045, 26.453], [0.383, 8.636, 22.672], [5.968, 4.757, 24.515], [1.075, 3.852, 21.548], [2.467, 7.281, 24.708], [7.433, 0.843, 22.845], [4.217, 6.167, 24.999], [0.716, 0.918, 24.985], [7.721, 7.606, 26.519], [2.17, 2.889, 18.119], [9.467, 2.038, 24.699], [6.3, 3.104, 21.29], [7.683, 5.554, 22.828], [6.03, 3.115, 17.142], [3.967, 3.54, 22.328], [4.215, 10.046, 26.457], [4.217, 7.606, 26.522], [3.822, 3.047, 15.412], [5.964, 10.009, 24.503], [4.216, 4.792, 26.468], [9.468, 7.284, 24.697], [4.215, 2.35, 26.514], [9.468, 10.012, 24.501], [5.968, 8.756, 26.09], [1.849, 7.467, 19.26], [0.108, 1.594, 19.418], [2.467, 10.007, 24.503], [7.746, 1.658, 21.021], [9.529, 4.811, 22.321], [9.394, 10.691, 21.23], [3.969, 4.972, 17.503], [0.716, 6.166, 24.998], [9.468, 8.754, 26.084], [0.718, 4.792, 26.47], [0.717, 2.35, 26.516], [4.422, 0.728, 22.774], [2.467, 8.755, 26.09], [2.466, 2.033, 24.698], [0.876, 0.881, 22.902], [5.962, 9.866, 22.385], [9.467, 3.5, 26.097], [5.967, 3.499, 26.095], [8.933, 4.552, 16.929], [6.296, 3.887, 19.088], [7.716, 4.792, 26.471], [4.314, 6.02, 22.728], [2.465, 4.757, 24.514], [0.631, 5.93, 22.887], [3.295, 5.024, 20.275], [4.215, 0.917, 24.983], [0.712, 7.605, 26.519], [5.967, 2.034, 24.701], [1.74, 0.816, 18.759], [2.42, 5.127, 22.326], [7.717, 2.35, 26.518], [4.376, 1.937, 21.197], [5.951, 5.621, 20.617], [9.672, 9.376, 15.676], [2.492, 1.402, 20.574], [0.716, 10.045, 26.456], [7.672, 6.76, 19.833], [7.717, 0.92, 24.984], [1.574, 9.41, 19.304], [3.737, 8.771, 16.831], [4.567, 7.345, 21.014], [2.467, 3.499, 26.093], [7.955, 8.677, 22.794], [1.485, 5.442, 18.571], [6.374, 3.413, 14.399], [3.866, 0.558, 18.179], [3.787, 7.408, 18.856], [9.737, 6.657, 15.533], [2.941, 4.346, 18.686], [4.155, 9.324, 20.13], [2.342, 7.043, 21.123], [5.196, 6.811, 16.879], [6.009, 0.625, 20.689], [4.13, 9.624, 14.672], [6.869, 5.658, 18.301], [6.47, 8.141, 20.758], [2.741, 6.352, 13.506], [7.803, 2.701, 19.255], [2.506, 9.694, 22.356], [0.783, 9.125, 16.046], [4.502, 8.543, 22.522], [7.076, 6.349, 15.697], [7.297, 0.954, 12.63], [6.18, 5.622, 13.635], [4.393, 9.39, 18.345], [5.442, 2.594, 15.565], [0.968, 7.872, 17.238], [9.827, 3.733, 18.846], [9.424, 9.089, 22.004], [5.576, 0.9, 15.371], [6.05, 9.198, 18.114], [8.989, 5.439, 20.475], [8.533, 6.173, 16.612], [1.361, 10.633, 16.745], [8.735, 7.275, 18.012], [9.348, 8.081, 20.576], [4.432, 3.085, 19.346], [4.483, 7.653, 13.598]]}, "run_times": ["melt and quench of 2 cells with the learned potential PET-MAD, 64 runs (180 atoms): 3,535 to 6,091 s each on 4 vCPUs (AMD EPYC).", "r²SCAN relaxation, 128 runs (180 atoms): 208 to 1,401 s each on 16 vCPUs (AMD EPYC, Intel Xeon).", "HSE06 single point (180 atoms): 2,008 s on 16 vCPUs (AMD EPYC)."]}